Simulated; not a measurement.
{"formula": "SrCrN3", "space_group": "P2_1/m", "property": "plasma frequency and Fermi velocity", "method": {"name": "r²SCAN", "program": "The DFT code and BoltzTraP2 26.3.1", "known_error": "In our tests on 28 metals, its plasma frequencies missed the measured ones by 13% in the median and were mostly too high, most of all in the magnets Fe and FeSn, at 1.7 and 2.6 times the measured."}, "notes": ["BoltzTraP2 interpolated the bands from 1128 irreducible k-points. The sums over the Fermi surface are at 300 K, without spin–orbit coupling. The plasma frequency is Drude's, unscreened. All electrons are taken to have one mean free path λ, which isn't calculated. Correlations that make electrons heavier are left out.", "These are the figures of the magnetic order that is given, and can change much with that order.", "The remaining notes are on the crystal's structure and ground state.", "r²SCAN can give a metal moments that are too large, or that the real one lacks, and can choose the wrong order."], "caution": "Some of these results are doubtful; see the notes after them.", "structure": {"cell": {"a": 4.095, "b": 5.594, "c": 6.178, "beta": 104.11}, "sites": [["Sr", "2e", 0.383, 0.25, 0.7352], ["Cr", "2e", 0.0919, 0.25, 0.182], ["N", "2a", 0, 0, 0], ["N", "2e", 0.5102, 0.25, 0.3395], ["N", "2e", 0.8339, 0.25, 0.3939]], "relaxed_in": "r²SCAN", "starting_structure": "a calculated one from the Alexandria database"}, "values": {"plasma_frequency_eV": 1.25, "rms_fermi_velocity_1e5_m_per_s": 2.54, "resistivity_times_mean_free_path_1e-16_ohm_m2": 91.1, "lowest_plasma_frequency_eV": 0.8, "highest_plasma_frequency_eV": 1.77, "resistivity_times_mean_free_path_along_best_axis_1e-16_ohm_m2": 48.8, "resistivity_times_mean_free_path_along_worst_axis_1e-16_ohm_m2": 180, "spin_polarisation_of_current_percent": 99}, "ground_state": {"method": "r²SCAN", "program": "dft", "energy_above_hull_meV_per_atom": 116, "magnetic_order": "ferromagnetic"}, "notes_on_the_results": {"notes": ["The plasma frequency is 1.77 eV at 6° from the normal to the bc plane, 0.94 along b and 0.80 at 6° from c, with a root mean square of 1.25.", "The resistivity times λ is 48.8 × 10⁻¹⁶ Ω m² at 7° from the normal to the bc plane, 145 along b and 180 at 7° from c, with a harmonic mean of 91.1.", "The mean plasma frequency is 1.24 eV for the majority spin and 0.07 eV for the minority spin, which add in squares. In these sums the two spins have 0.13 and 0.00 states per eV and atom. With one relaxation time, the current's spin polarisation is 99%, in favour of the majority spin.", "In this method it has few carriers, whose number rests on a slight overlap of the bands, so these figures are only rough.", "The remaining notes are on the crystal's structure and ground state.", "The ground state's bands, in r²SCAN, touch or overlap only slightly, and that functional can close a real gap."]}, "run_times": {"this_property": ["r²SCAN single point with band energies, 5 runs (10 atoms, 768 k-points, spin-polarised): from 24 s (bands at 158 k-points) to 36 s (bands at 1,128 k-points) on 16 vCPUs (AMD EPYC), summing to 2.3 min.", "BoltzTraP2, band interpolation and Boltzmann transport, 3 runs (10 atoms, 6 bands): from 3 s (158 irreducible k-points) to 8 s (1,128 irreducible k-points) on 4 vCPUs (AMD EPYC), summing to 14 s.", "Together these used 37 vCPU-minutes."]}}